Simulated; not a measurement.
{"formula": "AuInF6", "space_group": "P4_12_12", "property": "Mössbauer parameters", "of": {"nucleus": "197Au"}, "method": {"name": "r²SCAN", "program": "dft", "known_error": "Those of linear gold(I) were 11 to 38% too small, and those of square-planar gold(III) up to 1.9 mm/s off, most of all where the measured one is near zero."}, "notes": ["Spin–orbit coupling is left out, which can move the gradients at and beside Au and In. In our tests it moved some heavy elements' by next to nothing, and Bi's in Bi₂Se₃ by over half.", "The remaining notes are on the crystal's structure and ground state.", "In our tests on compounds of Rh, Ir, Pd, Pt or Au with oxygen or a halogen, the gap in r²SCAN was typically 30 to 50% narrower than HSE06's, which may itself be too wide.", "With spin–orbit coupling a gap in r²SCAN is usually too narrow, so it needn't be nearer the real one than the gap without."], "caution": "The crystal's structure or ground state is in some doubt; see the notes after the results.", "values": {"sites": {"Au": {"isomer_shift_mm_per_s": null, "quadrupole_splitting_mm_per_s": -2.36, "Vzz_1e21_V_per_m2": -22.0, "asymmetry": 0.26, "Vzz_axis": "at 89° to its shortest bond (to F)"}}}, "structure": {"cell": {"a": 5.661, "c": 27.334}, "sites": [["Au", "8b", 0.0082, 0.1693, 0.1175], ["In", "8b", 0.1647, 0.6706, 0.4839], ["F", "4a", 0.149, 0.149, 0], ["F", "4a", 0.5783, 0.5783, 0], ["F", "8b", 0.0069, 0.5653, 0.6625], ["F", "8b", 0.0215, 0.1769, 0.8297], ["F", "8b", 0.0346, 0.8935, 0.0763], ["F", "8b", 0.0547, 0.6172, 0.9991], ["F", "8b", 0.1622, 0.3304, 0.3178]], "relaxed_in": "r²SCAN", "starting_structure": "a guess, made by putting other elements into another crystal's structure, and relaxing or resizing it with learned potentials"}, "ground_state": {"method": "r²SCAN", "program": "dft", "energy_above_hull_meV_per_atom": 0, "magnetic_order": "none"}, "notes_on_the_results": {"notes": ["The parameters are for atoms at rest. Velocities are for the γ ray of 77.3 keV. The splitting has the sign of eQVzz, for the ground level's tabulated quadrupole moment Q of +547 mb (Stone, IAEA, INDC(NDS)-0833, 2021).", "At Au the isomer shift comes out as −0.71 mm/s.", "By Löwdin's projections in the DFT code, Au's d orbitals hold 8.83 electrons, and dxy + dx²−y² − (dxz + dyz)/2 − dz² is −0.91, with z along the axis of Vzz. These counts move charge from anions to cations, so they compare only between sites with like neighbours, and to about 0.03 electron. A positive imbalance makes Vzz more positive, but uneven p orbitals, which aren't counted, often outweigh it.", "The isomer shift is against a source in Pt, from the density at the nucleus by a straight line that is fitted to the measured shifts of 12 sites. It misses those by nearly a fifth of their range, so the shift isn't given as a value.", "The remaining notes are on the crystal's structure and ground state.", "The ground state's band edges weren't searched for again with spin–orbit coupling, so its gap with that may be too wide."]}, "run_times": {"this_property": ["r²SCAN single point with electric field gradients (64 atoms, 50 k-points): 2.7 min on 4 vCPUs (Intel Xeon).", "r²SCAN single point (64 atoms, 50 k-points): 1.9 min on 16 vCPUs (Intel Xeon).", "Together these used 41 vCPU-minutes."]}}